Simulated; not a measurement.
{"property": "charge levels of a point defect", "host": "silicon", "formula": "Si", "space_group": "Fd-3m", "defect": "an interstitial Si", "symbol": "Si_i", "method": "The defects' values and the gaps are calculated by DFT, and not measured. The main ones are the hybrid HSE06's, with r²SCAN's beside them where those were obtained. The program is the DFT code, a plane-wave PAW code, at 420 eV, with one mean-value k-point in each supercell. In every functional the cell is held at r²SCAN's lattice, and the host's sites and the distances between them are r²SCAN's. At each charge r²SCAN relaxed many starts in the small cell (sites, bonds made or broken, spins and random moves), and the best of those in the main cell. HSE06 then relaxed the best few at the charges that might be stable, with further starts where a carrier might settle on one atom. In the main cell the lowest states' energies add r²SCAN's change from that k-point to a 2×2×2 mesh. Charged cells have Kumagai and Oba's correction (Phys. Rev. B 89, 195205), by our own code, with the static permittivity. Band edges are the perfect crystal's in the same functional, a hybrid's from a coarse mesh plus r²SCAN's change to a fine one, and they aren't shifted to the measured gap. As a check of the size, r²SCAN's lowest structures were relaxed again in the large cell. There is no spin–orbit coupling, dispersion term or vibrational energy. Each run's spin is collinear and fixed. Open shells with no net spin were tried only on dangling bonds in a covalent crystal, or where some moments had turned over by themselves. Holes on separate anions were mostly tried only with parallel spins, so their net spin is undecided.", "known_error": "Against 60 measured levels of pairs, most of them in Si and none a deep one in an oxide, this method's HSE06 missed by 0.09 eV on average and by at most 0.42, so close levels or spins may be in the wrong order, and 14 of the 60 came out metastable or at or beyond a band's edge. Against 18 measured binding energies HSE06 missed by 0.21 eV on average and by at most 0.74, nearly always binding too strongly. Other functionals' values weren't checked against measurements. Levels in wide-gap oxides and nitrides are probably less sure, since they move with the share of exact exchange. The large cell moved about 95% of r²SCAN's levels and bindings by 0.09 eV or less, though it tends to move a layered host's further. Searching 61 defects again, with three times the random moves, found a lower state in HSE06 for 5 of them, by 0.2 to 0.5 eV, and at 7 of 183 stable charges.", "definitions": "Each charge has the lowest sites, shape and spin that were found for it, so a level may join states on unlike sites. Levels are thermodynamic. Stable charges, structures and unlabelled values are HSE06's. A level at or just beyond an edge is of a localised state, and may lie inside the real gap, above all where HSE06's is too narrow. Another functional's values are for the same charges, from its own valence band, and may lie outside its own gap. They're left out where no such state was obtained in it, or its lowest isn't counted. A state isn't counted if a carrier has over 30% of its weight spread on the far half of the atoms, so shallow, hydrogen-like levels are missing, and such a donor or acceptor shows as charged across the gap. Nor is one in which the host breaks down at an extreme charge, by joining its anions with more holes than the parts bring or by further atoms leaving their sites, though most that have a milder charge's shape do count, as do most pairs with v_O at +2. Such states weren't searched in full. A state's energy is its cell's less the perfect cell's, with its electrons exchanged at the valence band's top and no reservoir for its atoms. Its nearest atoms are in Å from its middle. An atom's moment is the spin in its share of the cell, which can be a neighbour's dangling bond's. A small v is a vacancy.", "notes_with_values_in_HSE06_unless_they_name_another_method": [], "band_gap_eV": {"HSE06": 1.14, "r2SCAN": 0.77}, "stable_charges_in_HSE06": [2, 0, -1], "charge_transition_levels": [{"transition": "(+2/0)", "above_valence_band_eV": {"HSE06": 0.66, "r2SCAN": 0.44, "r2SCAN_in_the_large_cell": 0.44}, "below_conduction_band_in_HSE06_eV": 0.49}, {"transition": "(0/-1)", "above_valence_band_eV": {"HSE06": 1.1, "r2SCAN": 0.83, "r2SCAN_in_the_large_cell": 0.8}, "below_conduction_band_in_HSE06_eV": 0.04}], "levels_of_metastable_charges_between": [{"transition": "(+2/+1)", "above_valence_band_eV": {"HSE06": 0.69, "r2SCAN": 0.42, "r2SCAN_in_the_large_cell": 0.42}, "below_conduction_band_in_HSE06_eV": 0.45}, {"transition": "(+1/0)", "above_valence_band_eV": {"HSE06": 0.62, "r2SCAN": 0.46, "r2SCAN_in_the_large_cell": 0.45}, "below_conduction_band_in_HSE06_eV": 0.53}], "states": [{"method": "HSE06, with r²SCAN's change to the finer mesh in its energy", "charge": 2, "stable_for_fermi_levels_eV": [0.0, 0.66], "net_spin_μB": 0, "structure": "One Si lies between the sites, with 10 Si at 2.46 to 2.78 Å.", "energy_eV": {"HSE06": -633.439}, "of_which_Kumagai_Oba_correction_eV": 0.507, "nearest_atoms": ["Si 0.00 0.00 0.00", "Si 1.43 -1.42 -1.43", "Si 1.42 1.43 1.43", "Si -1.43 -1.42 1.43", "Si -1.43 1.44 -1.42", "Si 0.00 -2.77 0.00", "Si 0.00 0.01 -2.77", "Si 2.77 0.01 0.00", "Si -2.77 0.01 0.00", "Si 0.00 0.01 2.78", "Si 0.00 2.78 0.00"]}, {"method": "HSE06, with r²SCAN's change to the finer mesh in its energy", "charge": 1, "stable_for_fermi_levels_eV": null, "net_spin_μB": 1, "structure": "One Si lies between the sites, with 10 Si at 2.41 to 3.08 Å. Its largest moments, in μB, are 0.25 on Si.", "energy_eV": {"HSE06": -632.746}, "of_which_Kumagai_Oba_correction_eV": 0.155}, {"method": "HSE06, with r²SCAN's change to the finer mesh in its energy", "charge": 0, "stable_for_fermi_levels_eV": [0.66, 1.1], "net_spin_μB": 0, "structure": "One Si lies between the sites, with 7 Si at 2.32 to 2.93 Å. One Si lies between the sites, with 7 Si at 2.32 to 2.93 Å. A 4-fold site of Si is empty, 1.39 Å from the Si and 1.38 Å from the Si. Those two atoms are 2.39 Å apart.", "energy_eV": {"HSE06": -632.129}, "of_which_Kumagai_Oba_correction_eV": 0, "nearest_atoms": ["Si 0.84 -0.23 0.85", "Si -0.85 -0.23 -0.84", "Si -1.48 1.91 -1.46", "Si 1.46 1.91 1.48", "Si -1.45 -0.97 1.45", "Si 1.44 -1.01 -1.44", "Si -2.81 0.52 -2.81", "Si 2.82 0.52 2.81", "Si 0.05 -2.26 2.74", "Si -2.74 -2.26 -0.05", "Si 2.77 -2.28 0.02", "Si -0.02 -2.28 -2.77"], "next_state_found": {"method": "HSE06, with r²SCAN's change to the finer mesh in its energy", "higher_by_eV": {"HSE06": 0.12}, "net_spin_μB": 0, "structure": "One Si lies between the sites, with 6 Si at 2.38 to 2.39 Å."}}, {"method": "HSE06, with r²SCAN's change to the finer mesh in its energy", "charge": -1, "stable_for_fermi_levels_eV": [1.1, 1.14], "net_spin_μB": 1, "structure": "One Si lies between the sites, with 7 Si at 2.28 to 2.95 Å. One Si lies between the sites, with 6 Si at 2.28 to 2.95 Å. A 4-fold site of Si is empty, 1.37 Å from the Si and 1.37 Å from the Si. Those two atoms are 2.44 Å apart. Its largest moments, in μB, are 0.16 on Si and 0.15 on Si.", "energy_eV": {"HSE06": -631.029}, "of_which_Kumagai_Oba_correction_eV": 0.041, "nearest_atoms": ["Si -0.86 0.86 0.21", "Si 0.86 -0.86 0.21", "Si 1.47 -1.48 -1.90", "Si -1.48 1.47 -1.90", "Si -1.40 -1.40 1.00", "Si 1.40 1.40 1.01", "Si 2.80 -2.80 -0.47", "Si -2.80 2.80 -0.47", "Si -0.02 2.74 2.32", "Si 2.74 -0.02 2.32", "Si -2.74 0.01 2.32", "Si 0.01 -2.75 2.32"], "next_state_found": {"method": "HSE06", "higher_by_eV": {"HSE06": 0.51}, "net_spin_μB": 1, "structure": "One Si lies between the sites, with 5 Si at 2.26 to 2.90 Å. One Si lies between the sites, with 5 Si at 2.26 to 2.90 Å. A 4-fold site of Si is empty, 1.47 Å from the Si and 1.48 Å from the Si. Those two atoms are 2.90 Å apart. Of the host's other atoms, these have drawn together: Si–Si from 3.85 to 2.35 Å. Of the host's other atoms, these have drawn apart: Si–Si from 2.36 to 3.44 Å and Si–Si from 2.36 to 3.44 Å. Its largest moments, in μB, are 0.21 on Si and 0.20 on Si."}}, {"method": "HSE06, with r²SCAN's change to the finer mesh in its energy", "charge": -2, "stable_for_fermi_levels_eV": null, "net_spin_μB": 0, "structure": "One Si lies between the sites, with 5 Si at 2.26 to 2.79 Å. One Si lies between the sites, with 5 Si at 2.26 to 2.78 Å. A 4-fold site of Si is empty, 1.37 Å from the Si and 1.37 Å from the Si. Those two atoms are 2.47 Å apart.", "energy_eV": {"HSE06": -629.615}, "of_which_Kumagai_Oba_correction_eV": 0.26}], "search": {"charges_tried": [-2, -1, 0, 1, 2, 3, 4], "r2SCAN_relaxations_in_the_small_cell": 360, "r2SCAN_relaxations_in_the_main_cell": 15, "HSE06_relaxations": 10}, "host_crystal": {"lattice": "relaxed in r²SCAN", "primitive_cell_Å": ["0.0000 2.7221 -2.7221", "-2.7221 -2.7221 0.0000", "0.0000 2.7221 2.7221"], "atoms_Å": ["Si -2.0415 0.6805 -2.0416", "Si -0.6805 2.0416 2.0416"], "static_permittivity_in_r2SCAN_xx_yy_zz": [11.7, 11.7, 11.7], "supercells": {"small": {"atoms": 64, "nearest_image_Å": 10.9}, "main": {"atoms": 216, "nearest_image_Å": 16.3, "matrix": [[-3, -6, -3], [-3, 0, 3], [-3, 0, -3]], "k_point": [0.23, -0.23, -0.25]}, "large": {"atoms": 512, "nearest_image_Å": 21.8}}}, "run_times": ["search of many r²SCAN relaxations, four at a time, in the small cell, 7 runs (65 atoms): 241 to 1,497 s each on 16 vCPUs (AMD EPYC).", "r²SCAN relaxation, in the main cell, 16 runs: 70 to 487 s each on 8 vCPUs (AMD EPYC).", "HSE06 band edges, in the primitive cell (2 atoms): 7 s on 32 vCPUs (AMD EPYC).", "r²SCAN band edges, in the primitive cell, 2 runs (2 atoms): 6 to 14 s each on 32 vCPUs (AMD EPYC).", "HSE06 relaxation, in the main cell, 11 runs: 7 to 34 s each on one H100.", "r²SCAN single point, in the main cell on 2×2×2 k-points, 14 runs: 87 to 259 s each on 16 vCPUs (AMD EPYC).", "r²SCAN single point, in the main cell, 6 runs: 53 to 139 s each on 8 vCPUs (AMD EPYC).", "r²SCAN relaxation, in the large cell: 113 s on 32 vCPUs (AMD EPYC).", "r²SCAN relaxation, in the large cell, 5 runs: 9 to 18 s each on one H100."]}